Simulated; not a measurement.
{"formula": "Rb2KHg2F7", "space_group": "I4/mmm", "property": "spin–orbit splittings at the band edges", "method": {"name": "r²SCAN with spin–orbit coupling", "program": "dft", "known_error": "In our tests on 11 semiconductors with no atom heavier than tellurium, r²SCAN's split-off energies were typically 5% under the measured ones (in Carrier and Wei, arXiv:cond-mat/0403409), while its gaps are usually too narrow, and its spin splittings have had only one test against measurement (Sakano et al., arXiv:1205.3005)."}, "notes": ["The bands, and so the gap, were made self-consistent with spin–orbit coupling, with no atom moved.", "The crystal has an inversion, which with time reversal keeps every level twofold, so no band's spins are split.", "Coordinates of k are in the reciprocal axes of the conventional cell.", "The remaining notes are on the crystal's structure and ground state.", "The gap of a halide in r²SCAN is typically 25 to 35% too narrow, by our tests.", "With spin–orbit coupling a gap in r²SCAN is usually too narrow, so it needn't be nearer the real one than the gap without."], "values": {"r²SCAN_gap_without_the_coupling_eV": 1.81, "r²SCAN_gap_with_the_coupling_eV": 1.69, "valence_top_at": "zone-boundary point k = (0.5, 0.5, 0)", "conduction_bottom_at": "Γ", "valence_spin_splitting_meV": 0, "valence_spin_splitting_coefficient_α_eV_Å": 0, "conduction_spin_splitting_meV": 0, "conduction_spin_splitting_coefficient_α_eV_Å": 0}, "structure": {"cell": {"a": 4.555, "c": 22.527}, "sites": [["Rb", "4e", 0, 0, 0.1809], ["K", "2a", 0, 0, 0], ["Hg", "4e", 0, 0, 0.4001], ["F", "2b", 0, 0, 0.5], ["F", "4e", 0, 0, 0.3009], ["F", "8g", 0, 0.5, 0.0939]], "relaxed_in": "r²SCAN", "starting_structure": "a calculated one from the Alexandria database"}, "ground_state": {"method": "r²SCAN", "program": "dft", "energy_above_hull_meV_per_atom": 28, "magnetic_order": "none"}, "notes_on_the_results": {"notes": ["Without the coupling, the valence edge at the zone-boundary point k = (0.5, 0.5, 0) has three levels within 25 meV. With it, the second pair of levels there lies 3.6 meV lower than the first, and the third 33 meV lower. The closest fit to one threefold level has a split-off energy of 17 meV. That doesn't count as a value, since unrelated levels can fit so small an energy by chance.", "Without the coupling, the conduction edge isn't a threefold level that lies clear of the other bands, so it gets no split-off energy."]}, "run_times": {"this_property": ["r²SCAN+SOC single point with band energies (12 atoms, 49 k-points, with a search for the band edges over many further k-points): 13 s on 16 vCPUs (Intel Xeon)."]}}